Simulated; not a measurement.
{"subject": "Diffusion of Os along the Σ3 (112)[1-10] symmetric tilt boundary of Mo (bcc)", "series": ["Solutes and the host's own atoms diffusing along the Σ3 (112)[1-10] symmetric tilt boundary of Mo (bcc), in which the moving element changes", "Diffusion of Os along grain boundaries of Mo (bcc), in which the boundary changes", "Diffusion of Os along the Σ3 (112)[1-10] symmetric tilt boundary of metals, in which the host changes"], "method": "Plane-wave PAW r²SCAN, at a cutoff of 540 eV, with no spin–orbit coupling, zero-point energy, tunnelling or entropy. The periodic cell has 120 sites and one defect, 8.9 Å from its images. Its size is fixed, as are the atoms at its second boundary, 12.9 Å away. The perfect crystal's cell has 128 sites, and meshes that are about as dense. A learned potential proposed the defect's forms and the hops between them, some of several atoms at once, within about 4.5 Å of the boundary. An optimiser of ours then relaxed on r²SCAN's forces the forms that might be lowest, and the forms and saddles of the lowest routes, aiming at 0.03 eV/Å, on 6 k-points and with a Gaussian smearing of 0.25 eV. Those runs had no spin. It passed by those of the host's hops that the potential, corrected by the case's DFT results, put about 0.3 eV or more under their route's top. Hops in which atoms pass from site to site in a ring round the cell were left out. Each relaxed hop was traced from end to end, in steps that move no atom by more than about 1 Å, so a short one may have no points but its ends and its top. No frequencies were calculated. Each energy is a single point on 30 k-points, with a search for lower electronic states, extrapolated from a smearing of 0.15 eV. There the program solves a few k-points and interpolates to the rest, and the search's trials take a coarser mesh. The other methods are such single points on r²SCAN's deciding structures, on 30 k-points, scaled to their own volume of Mo: PBEsol (330 eV, lengths × 0.9932) and RPBE (330 eV, lengths × 1.008). Lengths, charges and moments are r²SCAN's. A route is a chain of hops that carries Os on without end, at least partly along the named direction, and its migration barrier is its highest point over that defect's lowest form. A guest and its vacancy or extra atom travel together, within about half the cell's width, so routes on which they part are left out. Each activation energy counts from the lowest state in its own cell, so where the boundary binds the mover it can have a higher one than the crystal and still carry more. An activation energy adds the cost of forming that defect from the lowest state of Os in the same cell, with the host's atoms taken from or given to the perfect crystal.", "known_errors": "In random cases without a gap, a second search, twice as hard and on another potential, changed the easiest direction's value by 0.03 eV on average (2% of the mean value), and by over 0.1 eV in 4 of 32, and the other direction's by 0.02 eV on average (1% of the mean value), and by over 0.1 eV in 3 of 32. In tests, mostly of metals' grain boundaries, a new search in a cell of about twice the area changed the easiest direction's value by 0.15 eV on average (8% of the mean value), and by over 0.1 eV in 7 of 12, and the other direction's by 0.13 eV on average (6% of the mean value), and by over 0.1 eV in 3 of 11. One ordered boundary or interface at 0 K isn't a real one, which is more disordered and has many routes.", "lab_check": "This sort missed its lab check, of activation energies in metals. Differences between guests in one metal were off by 0.41 eV, or 148% of their measured size. Differences between metals' self-diffusion were off by 0.50 eV, or 54% of their measured size. Most guests' measurements are of the triple product, which includes segregation, and were compared with the route's top over the guest in the perfect crystal. The median of three of our higher-energy boundaries stood for a polycrystal. Each was taken in its easiest direction, though a real polycrystal needs the harder ones too.", "clean_boundary": {"method": "r²SCAN", "crystal": "bcc", "sigma": 3, "disorientation_deg": 60.0, "energy_J_m2": 0.627, "excess_volume_A": 0.07, "work_of_separation_J_m2": 5.64, "roomiest_hole_radius_A": 1.95, "roomiest_hole_radius_in_the_bulk_A": 1.76, "repeat_in_coincidence_cells": 1, "found_by": "A search of 3,682 trials on interatomic potentials, ranked by the learned PET-MAD, varied the grains' slide, the boundary's number of atoms and its repeat, at the crystal's composition. r²SCAN relaxed the lowest candidates, and this is the lowest of those that ended soundly, or the simplest that ties with it."}, "in_the_perfect_crystal": [{"defect": "Os on a site", "searched": {"PET-MAD": {"starts": 5, "forms": 1}, "r²SCAN": {"forms": 1}}, "forms": [{"form": "A", "Os": {"neighbours_A": {"Mo": [2.74, 2.74, 2.74, 2.74, 2.74, 2.74, 2.74, 2.74, 3.13, 3.13, 3.13, 3.13, 3.13, 3.13]}, "next_atom_beyond_those_A": 4.45, "Voronoi_volume_A3": 15.7, "from_the_nearest_Mo_site_A": 0.0, "Bader_charge_e": -1.23}, "over_the_lowest_form_eV": {"r²SCAN": 0.0}}], "lowest_form_over_the_lowest_state_of_Os_here_eV": {"r²SCAN": 0.0, "PBEsol": 0.0, "RPBE": 0.0}}, {"defect": "Os in place of Mo, with one Mo vacancy", "searched": {"PET-MAD": {"starts": 25, "forms": 6, "paths": 15}, "r²SCAN": {"forms": 2, "paths": 2}}, "forms": [{"form": "A", "Os": {"neighbours_A": {"Mo": [2.69, 2.71, 2.71, 2.71, 2.73, 2.73, 2.73, 3.12, 3.12, 3.12, 3.13, 3.13, 3.13]}, "next_atom_beyond_those_A": 4.44, "Voronoi_volume_A3": 16.9, "from_the_nearest_Mo_site_A": 0.01, "Bader_charge_e": -1.16}, "emptiest_Mo_site_before_it_was_emptied": {"neighbours_A": {"Mo": [2.73, 2.73, 2.73, 2.73, 2.73, 2.73, 2.73, 2.73, 3.15, 3.15, 3.15, 3.15, 3.15, 3.15]}, "next_atom_beyond_those_A": 4.46, "Voronoi_volume_A3": 15.6}, "nearest_atom_to_that_site_now_A": 2.69, "Os_to_that_A": 2.74, "over_the_lowest_form_eV": {"r²SCAN": 0.0}}, {"form": "B", "Os": {"neighbours_A": {"Mo": [2.69, 2.69, 2.69, 2.69, 2.76, 2.76, 2.77, 2.77, 3.12, 3.13, 3.13, 3.13, 3.19]}, "next_atom_beyond_those_A": 4.39, "Voronoi_volume_A3": 15.9, "from_the_nearest_Mo_site_A": 0.05, "Bader_charge_e": -1.28}, "emptiest_Mo_site_before_it_was_emptied": {"neighbours_A": {"Mo": [2.73, 2.73, 2.73, 2.73, 2.73, 2.73, 2.73, 2.73, 3.15, 3.15, 3.15, 3.15, 3.15, 3.15]}, "next_atom_beyond_those_A": 4.46, "Voronoi_volume_A3": 15.6}, "nearest_atom_to_that_site_now_A": 2.7, "Os_to_that_A": 3.1, "over_the_lowest_form_eV": {"r²SCAN": 0.09}}], "lowest_form_over_the_lowest_state_of_Os_here_eV": {"r²SCAN": 2.7, "PBEsol": 2.64, "RPBE": 2.42}, "main_hops": [{"hop": 1, "between_forms": ["A", "A"], "atoms_that_move_A": [["Os", 2.76]], "Os_at_the_top": {"neighbours_A": {"Mo": [2.65, 2.65, 2.65, 2.65, 2.65, 2.65]}, "next_atom_beyond_those_A": 3.35, "Voronoi_volume_A3": 18.9, "Bader_charge_e": -0.92}, "top_over_its_two_ends_eV": {"r²SCAN": [1.43, 1.43]}, "top_over_the_lowest_form_eV": {"r²SCAN": 1.43}}], "lowest_route_in_any_direction": {"hops_in_a_repeat": 5, "repeat_A": 2.74, "highest_hop": 1, "migration_barrier_eV": {"r²SCAN": 1.43, "PBEsol": 1.27, "RPBE": 1.2}}}, {"defect": "Os as an interstitial, or on a site beside an interstitial Mo atom", "not_calculated": "The learned potential put this defect's forms, and any routes that it found, over 1 eV above another's."}], "at_the_boundary": [{"defect": "Os on a site", "searched": {"PET-MAD": {"starts": 20, "forms": 4}, "r²SCAN": {"forms": 3}}, "forms": [{"form": "A", "Os": {"height_A": 1.39, "neighbours_A": {"Mo": [2.68, 2.69, 2.69, 2.69, 2.71, 2.75, 2.81, 2.81, 3.07, 3.11, 3.12, 3.13, 3.13]}, "next_atom_beyond_those_A": 3.85, "Voronoi_volume_A3": 15.7, "from_the_nearest_Mo_site_A": 0.06, "Bader_charge_e": -1.2}, "over_the_lowest_form_eV": {"r²SCAN": 0.0}}], "lowest_form_over_the_lowest_state_of_Os_here_eV": {"r²SCAN": 0.0, "PBEsol": 0.0, "RPBE": 0.0}}, {"defect": "Os in place of Mo, with one Mo vacancy", "searched": {"PET-MAD": {"starts": 111, "forms": 87, "paths": 172}, "r²SCAN": {"forms": 15, "paths": 10, "further_tops_looked_at": 1}}, "forms": [{"form": "A", "Os": {"height_A": 1.39, "neighbours_A": {"Mo": [2.65, 2.65, 2.68, 2.68, 2.69, 2.8, 2.81, 3.03, 3.11, 3.11, 3.14, 3.14]}, "next_atom_beyond_those_A": 3.73, "Voronoi_volume_A3": 17.0, "from_the_nearest_Mo_site_A": 0.06, "Bader_charge_e": -1.13}, "emptiest_Mo_site_before_it_was_emptied": {"height_A": 1.36, "neighbours_A": {"Mo": [2.69, 2.71, 2.71, 2.72, 2.73, 2.73, 2.77, 2.77, 3.13, 3.14, 3.14, 3.17, 3.17]}, "next_atom_beyond_those_A": 3.85, "Voronoi_volume_A3": 15.9}, "nearest_atom_to_that_site_now_A": 2.56, "Os_to_that_A": 2.67, "over_the_lowest_form_eV": {"r²SCAN": 0.0}}, {"form": "B", "Os": {"height_A": 0.02, "neighbours_A": {"Mo": [2.67, 2.71, 2.72, 2.72, 2.73, 2.74, 2.75, 3.11, 3.14, 3.15, 3.15, 3.15, 3.17]}, "next_atom_beyond_those_A": 4.43, "Voronoi_volume_A3": 16.8, "from_the_nearest_Mo_site_A": 0.05, "Bader_charge_e": -1.18}, "emptiest_Mo_site_before_it_was_emptied": {"height_A": 1.36, "neighbours_A": {"Mo": [2.69, 2.71, 2.71, 2.72, 2.73, 2.73, 2.77, 2.77, 3.13, 3.14, 3.14, 3.17, 3.17]}, "next_atom_beyond_those_A": 3.85, "Voronoi_volume_A3": 15.9}, "nearest_atom_to_that_site_now_A": 2.52, "Os_to_that_A": 2.82, "over_the_lowest_form_eV": {"r²SCAN": 0.03}}, {"form": "C", "Os": {"height_A": 1.35, "neighbours_A": {"Mo": [2.65, 2.66, 2.67, 2.71, 2.71, 2.75, 2.75, 3.1, 3.11, 3.11, 3.13, 3.14]}, "next_atom_beyond_those_A": 3.79, "Voronoi_volume_A3": 17.1, "from_the_nearest_Mo_site_A": 0.04, "Bader_charge_e": -1.09}, "emptiest_Mo_site_before_it_was_emptied": {"height_A": 1.36, "neighbours_A": {"Mo": [2.69, 2.71, 2.71, 2.72, 2.73, 2.73, 2.77, 2.77, 3.13, 3.14, 3.14, 3.17, 3.17]}, "next_atom_beyond_those_A": 3.85, "Voronoi_volume_A3": 15.9}, "nearest_atom_to_that_site_now_A": 2.57, "Os_to_that_A": 2.77, "over_the_lowest_form_eV": {"r²SCAN": 0.05}}, {"form": "D", "Os": {"height_A": 1.38, "neighbours_A": {"Mo": [2.68, 2.68, 2.68, 2.69, 2.73, 2.76, 2.8, 2.8, 3.03, 3.11, 3.11, 3.12, 3.13]}, "next_atom_beyond_those_A": 3.93, "Voronoi_volume_A3": 15.6, "from_the_nearest_Mo_site_A": 0.07, "Bader_charge_e": -1.24}, "emptiest_Mo_site_before_it_was_emptied": {"height_A": 1.36, "neighbours_A": {"Mo": [2.69, 2.71, 2.71, 2.72, 2.73, 2.73, 2.77, 2.77, 3.13, 3.14, 3.14, 3.17, 3.17]}, "next_atom_beyond_those_A": 3.85, "Voronoi_volume_A3": 15.9}, "nearest_atom_to_that_site_now_A": 2.56, "Os_to_that_A": 3.81, "over_the_lowest_form_eV": {"r²SCAN": 0.11}}, {"form": "E", "Os": {"height_A": 2.6, "neighbours_A": {"Mo": [2.69, 2.7, 2.71, 2.72, 2.72, 2.73, 2.73, 3.09, 3.12, 3.13, 3.13, 3.13, 3.16]}, "next_atom_beyond_those_A": 4.42, "Voronoi_volume_A3": 16.9, "from_the_nearest_Mo_site_A": 0.02, "Bader_charge_e": -1.15}, "emptiest_Mo_site_before_it_was_emptied": {"height_A": 1.36, "neighbours_A": {"Mo": [2.69, 2.71, 2.71, 2.72, 2.73, 2.73, 2.77, 2.77, 3.13, 3.14, 3.14, 3.17, 3.17]}, "next_atom_beyond_those_A": 3.85, "Voronoi_volume_A3": 15.9}, "nearest_atom_to_that_site_now_A": 2.56, "Os_to_that_A": 2.72, "over_the_lowest_form_eV": {"r²SCAN": 0.17}}, {"form": "F", "Os": {"height_A": 1.25, "neighbours_A": {"Mo": [2.66, 2.67, 2.73, 2.74, 2.75, 2.76, 2.76, 3.12, 3.12, 3.15, 3.15, 3.17]}, "next_atom_beyond_those_A": 3.75, "Voronoi_volume_A3": 17.6, "from_the_nearest_Mo_site_A": 0.1, "Bader_charge_e": -1.12}, "emptiest_Mo_site_before_it_was_emptied": {"height_A": 1.36, "neighbours_A": {"Mo": [2.69, 2.71, 2.71, 2.72, 2.73, 2.73, 2.77, 2.77, 3.13, 3.14, 3.14, 3.17, 3.17]}, "next_atom_beyond_those_A": 3.85, "Voronoi_volume_A3": 15.9}, "nearest_atom_to_that_site_now_A": 2.61, "Os_to_that_A": 2.61, "over_the_lowest_form_eV": {"r²SCAN": 0.4}}, {"form": "G", "Os": {"height_A": 1.39, "neighbours_A": {"Mo": [2.65, 2.68, 2.69, 2.7, 2.74, 2.74, 2.77, 3.07, 3.1, 3.11, 3.13, 3.14]}, "next_atom_beyond_those_A": 3.85, "Voronoi_volume_A3": 17.1, "from_the_nearest_Mo_site_A": 0.04, "Bader_charge_e": -1.12}, "emptiest_Mo_site_before_it_was_emptied": {"height_A": 2.61, "neighbours_A": {"Mo": [2.71, 2.71, 2.72, 2.73, 2.73, 2.73, 2.73, 2.76, 3.14, 3.14, 3.14, 3.14, 3.15, 3.19]}, "next_atom_beyond_those_A": 4.44, "Voronoi_volume_A3": 15.6}, "nearest_atom_to_that_site_now_A": 2.67, "Os_to_that_A": 2.7, "over_the_lowest_form_eV": {"r²SCAN": 0.44}}], "lowest_form_over_the_lowest_state_of_Os_here_eV": {"r²SCAN": 2.49, "PBEsol": 2.5, "RPBE": 2.28}, "main_hops": [{"hop": 1, "between_forms": ["A", "C"], "atoms_that_move_A": [["Os", 2.71]], "Os_at_the_top": {"height_A": 1.3, "neighbours_A": {"Mo": [2.61, 2.62, 2.63, 2.76, 2.77, 2.78, 3.03, 3.07, 3.07]}, "next_atom_beyond_those_A": 3.55, "Voronoi_volume_A3": 18.6, "Bader_charge_e": -0.96}, "top_over_its_two_ends_eV": {"r²SCAN": [1.32, 1.27]}, "top_over_the_lowest_form_eV": {"r²SCAN": 1.32}}, {"hop": 2, "between_forms": ["F", "D"], "atoms_that_move_A": [["Mo", 2.7]], "Mo_at_the_top": {"height_A": 1.31, "neighbours_A": {"Mo": [2.62, 2.64, 2.65, 2.78, 2.78, 2.84, 3.09, 3.1], "Os": [3.06]}, "next_atom_beyond_those_A": 3.57, "Voronoi_volume_A3": 19.0, "Bader_charge_e": 0.16}, "top_over_its_two_ends_eV": {"r²SCAN": [1.07, 1.37]}, "top_over_the_lowest_form_eV": {"r²SCAN": 1.47}}, {"hop": 3, "between_forms": ["E", "G"], "atoms_that_move_A": [["Os", 2.71]], "Os_at_the_top": {"height_A": 1.81, "neighbours_A": {"Mo": [2.64, 2.64, 2.64, 2.66, 2.66, 2.72]}, "next_atom_beyond_those_A": 3.07, "Voronoi_volume_A3": 18.6, "Bader_charge_e": -0.97}, "top_over_its_two_ends_eV": {"r²SCAN": [1.39, 1.12]}, "top_over_the_lowest_form_eV": {"r²SCAN": 1.56}}], "lowest_route_along_[1-10]": {"hops_in_a_repeat": 12, "repeat_A": {"[1-10]": 4.46, "[11-1]": 0.0}, "highest_hop": 3, "migration_barrier_eV": {"r²SCAN": 1.56, "PBEsol": 1.4, "RPBE": 1.33}}, "lowest_route_along_[11-1]": {"hops_in_a_repeat": 5, "repeat_A": {"[1-10]": 0.0, "[11-1]": 2.73}, "highest_hop": 2, "migration_barrier_eV": {"r²SCAN": 1.47, "PBEsol": 1.39, "RPBE": 1.33}}}, {"defect": "Os as an interstitial, or on a site beside an interstitial Mo atom", "not_calculated": "The learned potential put this defect's forms, and any routes that it found, over 1 eV above another's."}], "result": {"in the perfect crystal": {"carried_in_r²SCAN_by": "Os in place of Mo, with one Mo vacancy", "activation_energy_eV": {"r²SCAN": 4.14, "PBEsol": 3.91, "RPBE": 3.63}}, "along [1-10]": {"carried_in_r²SCAN_by": "Os in place of Mo, with one Mo vacancy", "activation_energy_eV": {"r²SCAN": 4.05, "PBEsol": 3.9, "RPBE": 3.61}}, "along [11-1]": {"carried_in_r²SCAN_by": "Os in place of Mo, with one Mo vacancy", "activation_energy_eV": {"r²SCAN": 3.96, "PBEsol": 3.89, "RPBE": 3.6}}, "segregation_energy_eV_negative_if_bound": {"r²SCAN": -0.39, "PBEsol": -0.39, "RPBE": -0.38}, "easiest_top_over_the_lowest_state_in_the_perfect_crystal_eV": {"r²SCAN": 3.57, "PBEsol": 3.51, "RPBE": 3.22}, "easiest_direction_less_the_perfect_crystal_eV": {"r²SCAN": -0.18, "PBEsol": -0.01, "RPBE": -0.02}, "agreement": "In r²SCAN the activation energy is lower along the boundary. In PBEsol and RPBE the difference is within 0.05 eV of zero. They span 0.17 eV, or 94% of the largest.", "with_the_segregation_energy_counted": {"about": "That difference plus the segregation energy is the change in the activation energy of the flux of Os, while it's dilute and in equilibrium with the perfect crystal. A strongly bound one soon fills its sites, and then gains less.", "easiest_direction_less_the_perfect_crystal_eV": {"r²SCAN": -0.57, "PBEsol": -0.4, "RPBE": -0.41}, "agreement": "The methods agree on the sign. In r²SCAN, PBEsol and RPBE that flux has a lower activation energy along the boundary. They span 0.17 eV, or 30% of the largest."}, "log10_rates": {"about": "The common logarithm of (kT/h) exp(−E/kT), per second, with that activation energy as E. The prefactor is assumed, and entropies and correlation are left out, so it may be off by a few powers of ten.", "at_100_C": {"easiest direction": {"r²SCAN": -40.6, "PBEsol": -39.6, "RPBE": -35.7, "spread": 4.9}, "perfect crystal": {"r²SCAN": -43.0, "PBEsol": -39.9, "RPBE": -36.1, "spread": 6.9}}, "at_400_C": {"easiest direction": {"r²SCAN": -16.5, "PBEsol": -16.0, "RPBE": -13.8, "spread": 2.7}, "perfect crystal": {"r²SCAN": -17.8, "PBEsol": -16.1, "RPBE": -14.0, "spread": 3.8}}}}, "structures": {"of": "Os in place of Mo, with one Mo vacancy, at the boundary, relaxed in r²SCAN", "cell_A": [[8.9117, 0.0, 0.0], [4.4559, 8.186, 0.0], [0.0, 0.0, 25.8702]], "boundary_at_z_A": 12.94, "symbols": "Mo Mo Mo Mo Mo Mo Mo Mo Mo Mo Mo Mo Mo Mo Mo Mo Mo Mo Mo Mo Mo Mo Mo Mo Mo Mo Mo Mo Mo Mo Mo Mo Mo Mo Mo Mo Mo Mo Mo Mo Mo Mo Mo Mo Mo Mo Mo Mo Mo Mo Mo Mo Mo Mo Mo Mo Mo Mo Mo Mo Mo Mo Mo Mo Mo Mo Mo Mo Mo Mo Mo Mo Mo Mo Mo Mo Mo Mo Mo Mo Mo Mo Mo Mo Mo Mo Mo Mo Mo Mo Mo Mo Mo Mo Mo Mo Mo Mo Mo Mo Mo Mo Mo Mo Mo Mo Mo Mo Mo Mo Mo Mo Mo Mo Mo Mo Mo Mo Os", "lowest_form_A": [[2.23, 0.47, 0.0], [0.0, 2.27, 1.36], [0.0, 2.27, 24.51], [6.68, 0.47, 0.0], [4.46, 2.27, 1.36], [4.46, 2.27, 24.51], [6.68, 3.2, 0.0], [4.46, 5.0, 1.36], [4.46, 5.0, 24.51], [6.68, 5.92, 0.0], [4.46, 7.73, 1.36], [4.46, 7.73, 24.51], [11.14, 3.2, 0.0], [8.91, 5.0, 1.36], [8.91, 5.0, 24.51], [11.14, 5.92, 0.0], [8.91, 7.73, 1.36], [8.91, 7.73, 24.51], [2.23, 1.38, 2.62], [-0.0, 0.45, 3.91], [2.23, 2.28, 5.2], [-0.0, 1.39, 6.5], [2.22, 0.47, 7.78], [-0.01, 2.3, 9.1], [2.19, 1.38, 10.35], [2.18, 2.25, 12.91], [-0.01, 0.44, 14.22], [2.2, 1.36, 15.51], [-0.01, 2.26, 16.77], [2.22, 0.45, 18.09], [-0.0, 1.36, 19.39], [2.22, 2.27, 20.68], [-0.0, 0.44, 21.96], [2.23, 1.37, 23.25], [6.68, 1.38, 2.62], [4.45, 0.45, 3.91], [6.68, 2.28, 5.2], [4.45, 1.38, 6.48], [6.68, 0.48, 7.78], [4.45, 2.3, 9.05], [6.71, 1.38, 10.35], [4.45, 0.45, 11.58], [6.71, 2.25, 12.91], [4.45, 0.47, 14.27], [6.69, 1.36, 15.51], [4.45, 2.28, 16.81], [6.68, 0.45, 18.09], [4.45, 1.36, 19.39], [6.68, 2.27, 20.68], [4.45, 0.44, 21.96], [6.68, 1.37, 23.25], [6.68, 4.1, 2.62], [4.45, 3.18, 3.91], [6.68, 5.01, 5.19], [4.45, 4.11, 6.49], [6.68, 3.2, 7.79], [4.45, 5.03, 9.07], [6.68, 4.1, 10.36], [4.45, 3.17, 11.58], [6.66, 4.99, 12.9], [4.45, 3.16, 14.27], [6.69, 4.07, 15.52], [4.45, 5.0, 16.81], [6.68, 3.18, 18.09], [4.45, 4.09, 19.39], [6.68, 5.0, 20.68], [4.45, 3.17, 21.96], [6.68, 4.1, 23.25], [6.68, 6.83, 2.62], [4.45, 5.91, 3.91], [6.68, 7.74, 5.19], [4.45, 6.83, 6.49], [6.69, 5.93, 7.78], [4.45, 7.76, 9.04], [6.67, 6.84, 10.34], [4.45, 6.0, 11.6], [6.67, 7.72, 12.94], [4.45, 5.88, 14.29], [6.68, 6.81, 15.52], [4.45, 7.72, 16.82], [6.68, 5.91, 18.09], [4.45, 6.82, 19.38], [6.68, 7.72, 20.68], [4.45, 5.9, 21.96], [6.68, 6.83, 23.25], [11.14, 4.1, 2.62], [8.91, 3.18, 3.91], [11.14, 5.01, 5.19], [8.91, 4.1, 6.49], [11.14, 3.2, 7.79], [8.91, 5.0, 9.1], [11.14, 4.1, 10.36], [11.15, 4.99, 12.91], [8.9, 3.2, 14.14], [11.12, 4.07, 15.52], [8.91, 5.0, 16.78], [11.13, 3.18, 18.09], [8.91, 4.08, 19.38], [11.13, 5.0, 20.68], [8.91, 3.18, 21.96], [11.14, 4.1, 23.25], [11.14, 6.83, 2.62], [8.91, 5.91, 3.91], [11.14, 7.74, 5.19], [8.91, 6.83, 6.5], [11.13, 5.93, 7.78], [8.91, 7.76, 9.07], [11.14, 6.84, 10.34], [8.9, 5.9, 11.59], [11.13, 7.72, 12.94], [8.9, 5.91, 14.27], [11.13, 6.81, 15.52], [8.91, 7.74, 16.81], [11.13, 5.91, 18.09], [8.91, 6.81, 19.38], [11.14, 7.72, 20.68], [8.91, 5.9, 21.96], [11.14, 6.83, 23.25], [-0.01, 0.51, 11.55]], "top_of_the_easiest_route_A": [[2.23, 0.47, 0.0], [0.0, 2.27, 1.36], [0.0, 2.27, 24.51], [6.68, 0.47, 0.0], [4.46, 2.27, 1.36], [4.46, 2.27, 24.51], [6.68, 3.2, 0.0], [4.46, 5.0, 1.36], [4.46, 5.0, 24.51], [6.68, 5.92, 0.0], [4.46, 7.73, 1.36], [4.46, 7.73, 24.51], [11.14, 3.2, 0.0], [8.91, 5.0, 1.36], [8.91, 5.0, 24.51], [11.14, 5.92, 0.0], [8.91, 7.73, 1.36], [8.91, 7.73, 24.51], [2.23, 1.38, 2.62], [-0.0, 0.47, 3.91], [2.22, 2.3, 5.2], [-0.0, 1.41, 6.49], [2.22, 0.51, 7.79], [-0.0, 2.32, 9.11], [2.22, 1.44, 10.33], [2.26, 2.3, 12.89], [2.26, 1.3, 15.55], [-0.0, 2.2, 16.87], [2.23, 0.41, 18.1], [-0.0, 1.34, 19.4], [2.22, 2.24, 20.68], [-0.0, 0.42, 21.96], [2.22, 1.36, 23.25], [6.68, 1.38, 2.62], [4.45, 0.47, 3.91], [6.68, 2.3, 5.2], [4.45, 1.41, 6.48], [6.68, 0.51, 7.79], [4.45, 2.34, 9.05], [6.68, 1.44, 10.33], [4.45, 0.53, 11.58], [6.63, 2.3, 12.9], [4.45, 0.37, 14.26], [6.64, 1.3, 15.55], [4.45, 2.23, 16.82], [6.67, 0.41, 18.1], [4.45, 1.32, 19.39], [6.68, 2.24, 20.68], [4.45, 0.43, 21.96], [6.68, 1.36, 23.25], [6.68, 4.11, 2.62], [4.45, 3.2, 3.91], [6.68, 5.03, 5.19], [4.45, 4.14, 6.48], [6.69, 3.24, 7.78], [4.45, 5.07, 9.06], [6.69, 4.16, 10.34], [4.45, 3.25, 11.6], [6.67, 5.0, 12.97], [4.45, 3.18, 14.3], [6.7, 4.01, 15.52], [4.45, 4.97, 16.82], [6.67, 3.14, 18.1], [4.45, 4.06, 19.38], [6.68, 4.98, 20.68], [4.45, 3.16, 21.96], [6.68, 4.09, 23.25], [6.68, 6.84, 2.62], [4.45, 5.93, 3.91], [6.68, 7.76, 5.2], [4.45, 6.86, 6.48], [6.68, 5.97, 7.78], [4.45, 7.8, 9.08], [6.66, 6.9, 10.39], [4.45, 5.96, 11.58], [6.56, 7.77, 12.98], [4.45, 5.85, 14.32], [6.66, 6.76, 15.53], [4.45, 7.71, 16.76], [6.68, 5.87, 18.09], [4.45, 6.79, 19.37], [6.68, 7.7, 20.68], [4.45, 5.88, 21.96], [6.68, 6.82, 23.26], [11.14, 4.11, 2.62], [8.91, 3.2, 3.91], [11.14, 5.03, 5.19], [8.91, 4.13, 6.5], [11.13, 3.25, 7.78], [8.91, 5.1, 9.08], [11.12, 4.16, 10.34], [8.9, 3.3, 11.62], [11.14, 5.0, 12.97], [8.91, 2.24, 14.25], [11.11, 4.01, 15.52], [8.91, 4.92, 16.77], [11.14, 3.15, 18.1], [8.91, 4.06, 19.39], [11.14, 4.98, 20.68], [8.91, 3.16, 21.96], [11.14, 4.09, 23.25], [11.14, 6.84, 2.62], [8.91, 5.92, 3.91], [11.14, 7.76, 5.2], [8.91, 6.86, 6.49], [11.14, 5.98, 7.78], [8.91, 7.8, 9.06], [11.15, 6.9, 10.38], [8.9, 6.05, 11.63], [11.24, 7.77, 12.98], [8.9, 5.81, 14.29], [11.15, 6.76, 15.53], [8.91, 7.67, 16.81], [11.13, 5.87, 18.09], [8.91, 6.78, 19.38], [11.14, 7.7, 20.68], [8.91, 5.89, 21.97], [11.14, 6.82, 23.25], [-0.01, 0.54, 11.71]]}, "run_times": ["search for forms and paths on the learned potential PET-MAD, 12 runs (119 to 129 atoms): 1 to 1,403 s each on 8 vCPUs (AMD EPYC 9755).", "search for forms and paths on the learned potential PET-MAD, 2 runs (119 to 121 atoms): 697 to 6,221 s each on 16 vCPUs (AMD EPYC 9755).", "force constants on the learned potential PET-MAD, from which DFT's optimiser starts, 10 runs (119 to 120 atoms): 34 to 236 s each on 8 vCPUs (AMD EPYC 9755).", "r²SCAN relaxations of forms, paths and saddles in the DFT code, 11 runs (119 to 120 atoms): 15 to 147 s each on one H100.", "r²SCAN single point, with a search for lower electronic states, in the DFT code, 16 runs (119 to 128 atoms): 33 to 64 s each on one H100.", "PBEsol stresses of the perfect crystal, for its lattice, in the DFT code (1 atoms): 5 s on 16 vCPUs (AMD EPYC).", "PBEsol single point, with a search for lower electronic states, in the DFT code, 9 runs (119 to 128 atoms): 20 to 33 s each on one H100.", "RPBE stresses of the perfect crystal, for its lattice, in the DFT code (1 atoms): 4 s on 16 vCPUs (AMD EPYC).", "RPBE single point, with a search for lower electronic states, in the DFT code, 9 runs (119 to 128 atoms): 16 to 40 s each on one H100.", "r²SCAN single point, with a search for lower electronic states, in the DFT code (120 atoms): 43 s on one H200.", "r²SCAN relaxations of forms, paths and saddles in the DFT code, 5 runs (127 to 128 atoms): 540 to 1,206 s each on 8 vCPUs (AMD EPYC 9755).", "PBEsol single point, with a search for lower electronic states, in the DFT code (128 atoms): 200 s on 16 vCPUs (AMD EPYC).", "RPBE single point, with a search for lower electronic states, in the DFT code (128 atoms): 136 s on 16 vCPUs (AMD EPYC)."]}